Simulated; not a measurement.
{"formula": "BaF2", "space_group": "Fm-3m", "property": "relaxed structure and ground state", "method": {"name": "vdW-DF-cx", "program": "VASP 6.6.1", "in_general": "The crystal is relaxed with density functional theory in VASP, a plane-wave PAW code, using vdW-DF-cx, a nonlocal van der Waals functional, with spin. DFT starts from a learned potential's guess (PET-MAD or PET-OMat) where that lies near the starting structure, and from the starting structure too where the guess goes far. A few collinear magnetic orders are tried wherever a moment survives, and the relaxation keeps the starting symmetry unless such an order lowers it. All this is at 0 K, for perfectly ordered crystals, without zero-point energy, spin–orbit coupling or a Hubbard U. VASP gives the energies, forces and stresses, and our own optimiser moves the atoms and the cell, with the stress corrected for the finite cutoff."}, "structure": {"cell": {"a": 6.171}, "sites": [["Ba", "4a", 0, 0, 0], ["F", "8c", 0.25, 0.25, 0.25]], "relaxed_in": "vdW-DF-cx", "starting_structure": "a measured one from the Crystallography Open Database", "before_relaxation": {"space_group": "Fm-3m", "cell": {"a": 6.2}, "sites": [["Ba", "4a", 0, 0, 0], ["F", "8c", 0.25, 0.25, 0.25]]}}, "values": {"volume_Å3_per_atom": 19.58, "density_g_per_cm3": 4.96, "formation_energy_eV_per_atom": -3.978, "band_gap_eV": 6.96, "least_direct_gap_eV": 7.07, "magnetic_order": "none"}, "measured": ["Measured at an unlisted temperature: a = 6.200 Å (Wyckoff, Crystal Structures, volume 1, 1963; COD 9009004). The relaxed volume is 1.4% smaller."], "notes_on_the_results": {"notes": ["Relaxed BaF₂: space group Fm-3m, 3 atoms in the primitive cell, 19.58 Å³ per atom, 4.96 g/cm³", "Neighbours: Ba has 8 F at 2.67 Å [BaF₈ cube]. F has 4 Ba at 2.67 Å.", "Formation energy: −3.978 eV per atom, from bcc Ba (space group Im-3m) and F₂ molecules.", "Magnetism: no moments survive from a start with parallel spins.", "Band gap (vdW-DF-cx): 6.96 eV, indirect, from a point near k = (0.46, 0.46, 0) to Γ. The least direct gap is 7.07 eV, at Γ. Here k is in the reciprocal axes of the conventional cell."]}, "run_times": {"this_calculation": ["VASP, vdW-DF-cx single point, 2 runs (3 atoms): 11 s (7×7×7 k-mesh) and 23 s (5×5×5 k-mesh, spin-polarised, light settings) on 16 vCPUs.", "The learned potential PET-OMat, finite-difference Hessian to precondition DFT's relaxation (3 atoms): 7 s on 4 vCPUs (AMD EPYC).", "VASP, vdW-DF-cx relaxation (3 atoms, 5×5×5 k-mesh, 2 steps): 21 s on 16 vCPUs (Intel Xeon).", "VASP, vdW-DF-cx single point with band energies (3 atoms, 6×6×6 k-mesh, bands at 57 k-points): 20 s on 16 vCPUs (AMD EPYC).", "Together these used 20 vCPU-minutes."]}}